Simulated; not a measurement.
{"formula": "KMoTeO6", "space_group": "P-31c", "property": "effective masses", "method": {"name": "r²SCAN without spin–orbit coupling or phonons, as the bare bands' conductivity masses, averaged over each edge's carriers at 300 K", "program": "The DFT code and BoltzTraP2 26.3.1", "known_error": "We have no test on magnets, whose masses depend strongly on the functional."}, "notes": ["A carrier's mass is the harmonic mean over directions.", "The distance to the next band is the least at one k-point, among the states within 0.1 eV of the edge.", "The masses are averaged over magnetic domains.", "Spin–orbit coupling on its heavy atoms can change the masses markedly.", "The moments are held in their order, which a real crystal may have lost at 300 K. Another order, even of nearly the same energy, can halve or double a heavy mass.", "Values are capped at 50 mₑ. A heavier mass is only rough, and the interpolation's noise can make it far too light.", "The remaining notes are on the crystal's structure and ground state.", "r²SCAN can choose the wrong magnetic order, or give one to a crystal that really has none."], "caution": "Some of these results are doubtful; see the notes after them.", "values": {"electron_mass_mₑ": 1.7, "electron_masses_by_direction_mₑ": {"in the ab plane": 1.2, "along c": "over 50"}, "electron_density_of_states_mass_mₑ": 3.0, "effective_density_of_conduction_states_at_300_K_per_cm3": 1.3e+20, "distance_to_the_next_conduction_band_of_its_spin_eV": 0.0, "hole_mass_mₑ": 2.3, "hole_masses_by_direction_mₑ": {"in the ab plane": 1.5, "along c": "over 50"}, "hole_density_of_states_mass_mₑ": 5.3, "effective_density_of_valence_states_at_300_K_per_cm3": 3e+20, "distance_to_the_next_valence_band_of_its_spin_eV": 0.0}, "structure": {"cell": {"a": 5.306, "c": 11.668}, "sites": [["K", "2b", 0, 0, 0], ["Mo", "2c", "1/3", "2/3", 0.25], ["Te", "2d", "2/3", "1/3", 0.25], ["O", "12i", 0.0012, 0.4056, 0.6549]], "relaxed_in": "r²SCAN", "starting_structure": "a calculated one from the Alexandria database"}, "ground_state": {"method": "r²SCAN", "program": "dft", "energy_above_hull_meV_per_atom": 92, "magnetic_order": "antiferromagnetic", "kind_of_order_is_decided_in_this_method": false}, "notes_on_the_results": {"notes": ["Electrons: 1.16 mₑ in the ab plane and 260 along c, with a harmonic mean of 1.73. Their density-of-states mass, with all bands and valleys, is 3.04 mₑ. At the edge's own wavevector, the next band of its spin lies 0.02 eV higher. Among the states within 0.1 eV of the edge, that vertical distance falls to zero.", "Holes: 1.53 mₑ in the ab plane and 2600 along c, with a harmonic mean of 2.30. Their density-of-states mass, with all bands and valleys, is 5.27 mₑ. At the edge's own wavevector, the next band of its spin lies 0.01 eV lower. Among the states within 0.1 eV of the edge, that vertical distance falls to zero.", "The gap of these bands, 0.60 eV, is well under HSE06's, 1.80, so their edges may be other states than the real ones, or have other shapes.", "The magnetic cell is twice as large as the crystal's primitive cell. That folds the bands, so the next band can be the same one, brought from another wavevector.", "The remaining notes are on the crystal's structure and ground state.", "The magnetic order is undecided, since the states that were compared may fill their orbitals differently.", "In its magnetic order, a distortion shifts atoms by up to 0.02 Å, which is averaged out in the structure that is given.", "Without a U, the gap in r²SCAN of a compound with moments on an open d shell can be several times too narrow."]}, "run_times": {"this_property": ["r²SCAN single point with band energies, 5 runs (36 atoms, 64 k-points, spin-polarised): from 2.5 min (bands at 61 k-points) to 5.2 min (bands at 262 k-points) on 16 vCPUs, summing to 19 min.", "BoltzTraP2, band interpolation and Boltzmann transport (36 atoms, 8 bands, 579 irreducible k-points): 7 s on 4 vCPUs (AMD EPYC).", "Together these used 5.2 vCPU-hours."]}}